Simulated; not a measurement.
{"formula": "CoTaNbO6", "space_group": "P4_2nm", "property": "orbital make-up of the electronic states", "method": {"name": "r²SCAN+U (U = 2.3 eV on Co), with Löwdin's projections of the states", "program": "our DFT code", "known_error": "In our tests on eleven compounds of Cr to Ni, VASP's U, which acts on other orbitals than our DFT code's, gave the d states 1 to 9 points more of the valence edge, in one made the lowest empty state another band's, and moved the d states' centre up by up to 0.4 eV and the anion's p down by up to 0.6 in the five where those were compared, while another choice of orbitals often changes a share by 10 to 60% of itself."}, "notes": ["Our DFT code projects the states on free atoms' orbitals, made orthogonal by Löwdin's method, and our own script averages over energy, so counts and shares are approximate.", "A shell's centre is the mean energy of the middle 80% of its filled states, over all its element's atoms, and its marks are the means around their 10% and 90% points. Its count includes its share of the bonds, so a formally empty shell has one too.", "What a shell has below the lowest energy that is counted, as in the 2s bands of N, O and F, is left out, so its count can be short.", "Energies are from the valence-band top, and states are counted down to −12 eV. A shell may have gaps between its marks, so its centre is a mean and needn't be a level. Weight in a distant band can pull a mark far out, and the centre too.", "The U lowers the filled states of the shell that it acts on and raises the empty ones, so these figures depend on its size.", "The shares of the highest filled and the lowest empty state are means over any states that are degenerate with them. Those within 0.3 eV can differ, since a flatter band nearby can outweigh that state.", "The rest of the states lies in shells that aren't named, such as most elements' outer s, or in no orbital, as between the atoms. Most metals' empty p shells aren't projected on, so their neighbours' counts and shares take in part of that weight.", "These states are calculated without spin–orbit coupling, which would split Ta 5d.", "The remaining notes are on the crystal's structure and ground state.", "In our tests on oxides, the gap in r²SCAN with a U missed measured ones by 0.5 eV on average, and was about as often too wide as too narrow.", "r²SCAN+U can choose the wrong magnetic order, or give one to a crystal that really has none."], "caution": "The crystal's structure or ground state is in some doubt; see the notes after the results.", "structure": {"cell": {"a": 4.751, "c": 9.152}, "sites": [["Co", "2a", 0, 0, 0], ["Ta", "2a", 0, 0, 0.3314], ["Nb", "2a", 0, 0, 0.6694], ["O", "4c", 0.1889, 0.1889, 0.4997], ["O", "4c", 0.2042, 0.2042, 0.1765], ["O", "4c", 0.2047, 0.2047, 0.8236]], "relaxed_in": "r²SCAN+U (U = 2.3 eV on Co)", "starting_structure": "a calculated one from the Alexandria database"}, "values": {"filled_shells": {"Co 3d": {"electrons_per_atom": 7.1, "centre_eV": -2.35, "lower_mark_eV": -5.0, "upper_mark_eV": -0.2}, "Ta 5d": {"electrons_per_atom": 2.3, "centre_eV": -4.33, "lower_mark_eV": -5.8, "upper_mark_eV": -2.0}, "Nb 4d": {"electrons_per_atom": 2.4, "centre_eV": -4.34, "lower_mark_eV": -5.9, "upper_mark_eV": -1.9}, "O 2p": {"electrons_per_atom": 4.9, "centre_eV": -3.0, "lower_mark_eV": -5.4, "upper_mark_eV": -0.9}}, "shares_within_0.3_eV_of_the_valence_band_top_percent": {"Co 3d": 65, "O 2p": 31, "Nb 4d": 1, "Ta 5d": 1, "the rest": 2}, "shares_within_0.3_eV_of_the_conduction_band_bottom_percent": {"Nb 4d": 54, "Ta 5d": 30, "O 2p": 10, "Co 3d": 5, "the rest": 2}, "shares_of_the_highest_filled_state_percent": {"Co 3d": 56, "O 2p": 41, "Nb 4d": 1, "Ta 5d": 1, "the rest": 1}, "shares_of_the_lowest_empty_state_percent": {"Nb 4d": 55, "Ta 5d": 35, "O 2p": 6, "Co 3d": 3, "the rest": 1}}, "ground_state": {"method": "r²SCAN+U", "program": "our DFT code", "energy_above_hull_meV_per_atom": 12, "magnetic_order": "antiferromagnetic"}, "notes_on_the_results": {"notes": ["The remaining notes are on the crystal's structure and ground state.", "The electrons with a U may settle in several states, and this is the lowest that a search found in this cell."]}, "run_times": {"this_property": ["Our DFT code, r²SCAN+U single point with density of states (36 atoms, 54 k-points, 432-point k-mesh for the density of states, spin-polarised): 13 min on 16 vCPUs (AMD EPYC)."]}}